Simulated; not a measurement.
{"formula": "SrZrO3", "space_group": "Pnma", "property": "point defect", "of": {"defect": "Pr on Sr's site"}, "method": {"name": "HSE06 supercell at one k-point, with the atoms relaxed from where r²SCAN left them after a search in PBEsol, and corrected for its size, with r²SCAN's changes of energy in a larger supercell of 200 atoms, with the 4f electrons of Pr held in the core, as many as Pr³⁺ has", "program": "VASP 6.6.1, with our DFT code for the band gap and the permittivities, and pydefect 0.10.1 for the correction", "known_error": "This sort of defect wasn't checked systematically, but donors' levels deeper than 0.1 eV were 0.3 eV from measured ones on average, and anion vacancies' 0.5 eV; any level at which the 4f shell of Pr gains or loses an electron is missing, and so is any charge that needs one; those tests had no larger supercell and no relaxation in the hybrid."}, "notes": ["Charges from +1 to −1 were calculated, in a supercell of 80 atoms whose images lie 11.6 Å apart. There, at one mean-value k-point, away from Γ, VASP relaxed 15 defect structures with PBEsol, and then, with r²SCAN, the best at each charge that the defect held. A relaxation stops, often at its first step in the second functional, once it is predicted to gain under 4 meV more in the first or 8 meV in the second, and that gain is counted. One that runs out of steps may have up to 50 meV left. The size correction (after Kumagai and Oba) uses a static permittivity of 33 to 38 by axis.", "Only the nearest neighbours are listed, so longer bonds may be left out.", "The remaining notes are on the crystal's structure and ground state.", "The gap in r²SCAN is typically 20 to 30% too narrow, by our tests."], "caution": "Some of these results are doubtful; see the notes after them.", "values": {"host_band_gap_eV": 5.31, "stable_charges": [1, 0], "further_charges_may_be_stable": true, "transition_levels": [{"charges": "+1/0", "above_valence_band_eV": 5.31, "below_conduction_band_eV": 0.0, "kind": "shallow donor"}]}, "structure": {"cell": {"a": 5.839, "b": 8.209, "c": 5.794}, "sites": [["Sr", "4c", 0.0303, 0.25, 0.4933], ["Zr", "4a", 0, 0, 0], ["O", "4c", 0.4814, 0.25, 0.5744], ["O", "8d", 0.2147, 0.5393, 0.7145]], "relaxed_in": "r²SCAN", "starting_structure": "a measured one from the Crystallography Open Database"}, "ground_state": {"method": "r²SCAN", "program": "our DFT code", "energy_above_hull_meV_per_atom": 0, "magnetic_order": "none"}, "notes_on_the_results": {"notes": ["VASP then relaxed the perfect cell and two of the defect's structures in HSE06, on the same lattice. The perfect cell's atoms moved by up to 0.01 Å, which gained 0.02 eV, and the defect's structures were given the same moves beforehand. The valence-band top is the perfect cell's highest level, moved by r²SCAN's step from its k-point to the true top, and the gap of 5.3 eV is HSE06's by our DFT code.", "With r²SCAN, VASP also relaxed the states that are stable or nearly so in a larger supercell, of 200 atoms whose images lie 15.4 Å apart, and corrected them likewise. That changed their energies by −0.03 eV at +1. HSE06 wasn't run in that cell, and its energies at those charges are given the same changes.", "As the Fermi level rises through the gap, the defect's charge goes from +1 to 0. (+1/0) is shallow: no deeper state of its electron was found, and a hydrogen-like model with a calculated band mass of 0.7 free-electron masses binds it by under 0.01 eV. No negative state was found to be stable in the gap.", "Counting from the valence-band top, the study from r²SCAN's energies, in the same gap, has (+1/0) shallow, under 0.01 eV from the conduction-band bottom by a hydrogen-like model.", "At a charge of +1, it has 8 O at 2.41 to 2.82 Å, where Sr had 8 O at 2.53 to 2.91 Å.", "In HSE06 some of the charge is in a band at a charge of 0, so that state is left out.", "The defect's own relaxation in HSE06 gained 0.01 eV at +1.", "The 4f electrons of Pr are held in the core, so any band edge, level or trapping that they would bring is left out. At a charge of −1 the extra electrons spread widely from each of the search's usual starting structures that settled in PBEsol, whose conduction band lies too low. So four distorted starting structures were relaxed again at a k-point where that band lies 0.23 eV higher. None gave a settled structure with those electrons localised in the gap. A DX centre isn't ruled out.", "These further numbers aren't settled. A state at a charge of 0 isn't counted, since some of the charge is in a band. If it is counted, then by HSE06's own states, at +1 and 0, (+1/0) lies 0.16 eV inside the conduction band. The energy of so spread an electron depends on the cell. At its one k-point, the perfect crystal's lowest empty level lies 0.32 eV above the conduction-band bottom, and the electron gains up to 0.12 eV by exchange with itself.", "A shallow level's depth isn't the hybrid's own, since the model takes its mass and permittivity from the study in r²SCAN. HSE06 often makes so wide a gap too narrow, by a few tenths of an eV or, in the widest, by over 2 eV, so levels may lie further from one edge or both than is given, and one just inside the true gap may be missed."]}, "run_times": {"this_property": ["Our DFT code, r²SCAN single point (20 atoms, 36 k-points): 6 s on 4 vCPUs (Intel Xeon 6975P-C).", "Our DFT code, HSE06 single point with band energies (20 atoms, 24 k-points, bands at 7 k-points): 3.4 min on 16 vCPUs (Intel Xeon).", "Our DFT code, r²SCAN single point with band energies (20 atoms, 64 k-points, bands at 4 k-points): 8 s on 4 vCPUs (AMD EPYC 9R45).", "Our DFT code, r²SCAN DFPT Γ-point phonons, permittivity and Born charges with their ground state (20 atoms, 36 k-points, further k-points of its own for the field's response): 36 s on 16 vCPUs (Intel Xeon).", "pydefect, finite-size charge corrections, 24 runs: 1 to 3 s each on 4 vCPUs, summing to 50 s.", "Its runs, timed or not, include those on the perfect crystal, and the semilocal search for the defect's structures."]}}